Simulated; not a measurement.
{"formula": "Ca2ZnO3", "space_group": "Cmc2_1", "property": "quasiparticle band gap", "method": {"name": "G₀W₀ from r²SCAN with the DFT code's correction for the incomplete basis and the self-energy's off-diagonal terms, without phonons or spin–orbit coupling, but for the values that name the coupling", "program": "The DFT code, with the basis correction and the off-diagonal terms from", "known_error": "In our tests on 8 compounds of Zn, G₀W₀ from r²SCAN with the basis correction and the self-energy's diagonal alone missed 4 measured band gaps by 0.3 eV on average (by 11% in the median) and by 0.6 at worst, and was too wide in 3 and too narrow in 1. It lay from 0.13 eV below to 1.20 eV above the 4 measured optical gaps, which excitons can lower, and differed from them by 18% in the median. Spin–orbit coupling was included in those tests. This record also has the off-diagonal terms, which usually narrow the gaps of Zn's oxides. With them and with spin–orbit coupling, in 3 compounds of Zn, G₀W₀ from r²SCAN missed 3 measured band gaps by 0.2 eV on average (by 9% in the median) and by 0.3 at worst, and was too wide in 2 and too narrow in 1."}, "notes": ["For the gap with spin–orbit coupling, each band edge is moved as the coupling moves it in r²SCAN.", "Excitons absorb light below this gap: by some tens of meV in a covalent semiconductor, by up to several tenths of an eV in an oxide, and by 1 to 4 eV where molecular ions or separate groups, such as NO₂⁻ or VO₄³⁻, hold them.", "Coordinates of k are in the reciprocal axes of the conventional cell."], "structure": {"cell": {"a": 11.246, "b": 6.483, "c": 4.83}, "sites": [["Ca", "8b", 0.1601, 0.1772, 0], ["Zn", "4a", 0, 0.3382, 0.4701], ["O", "4a", 0, 0.3683, 0.051], ["O", "8b", 0.1536, 0.1766, 0.5095]], "relaxed_in": "r²SCAN", "starting_structure": "a calculated one from the Alexandria database"}, "values": {"band_gap_eV": 4.84, "gap_type": "indirect, but nearly direct", "valence_top_at": "near k = (0.06, 0.43, 0.37)", "conduction_bottom_at": "Γ", "least_direct_gap_eV": 4.87, "least_direct_gap_at": "Γ", "numerical_error_eV": 0.25, "quasiparticle_weight_at_valence_top": 0.77, "quasiparticle_weight_at_conduction_bottom": 0.84, "gap_between_the_same_states_in_r²SCAN_eV": 2.97, "gap_between_the_same_states_with_bare_exchange_eV": 12.3, "band_gap_with_spin_orbit_eV": 4.84, "least_direct_gap_with_spin_orbit_eV": 4.87}, "ground_state": {"method": "r²SCAN", "program": "dft", "energy_above_hull_meV_per_atom": 100, "band_gap_eV": 2.97, "magnetic_order": "none"}, "notes_on_the_results": {"notes": ["Other k-points, in another valley or along a flat band, lie so near an edge in energy that whether the gap is direct is too close to tell. Taken at face value, the valence band is about as high at a point near k = (0.5, 0.5, 0.36) as at a point near k = (0.06, 0.43, 0.37).", "On 48 k-points, with the screening and the empty bands cut off at 100 eV, G₀W₀'s gap is an unconverged 4.31 eV between the two states that form the edges with the basis correction, but before the bands mix. Extrapolating the mesh, from 27 and 48 points, changes that by −0.01 eV. The DFT code's own correction for the incomplete basis, taken from two further runs on that finer mesh, one without it and one with it and with the program's own choice of bands and screening cutoff, changes it by +0.62 eV. The self-energy's off-diagonal terms, which let the bands mix, are from one more run on that mesh, and change the gap by −0.08 eV. An edge lies between the mesh's points, where the correction is interpolated. The numerical error is about ±0.25 eV, mostly from the basis. The basis's share of that error isn't measured for this crystal, but is taken as 40% of the correction, and at least 0.25 eV. That of the mixing isn't estimated, and is left out.", "Where r²SCAN mixes Zn's filled 3d levels into the valence top, the off-diagonal terms can undo part of that and raise the top, though no second code has checked by how much.", "The weights Z, the gaps between the same states and any remark on the bands' order are for the states before they mix.", "The compact d levels of Zn converge very slowly with the basis in GW, so where they form a band edge, the gap rests on the DFT code's correction for that basis, and may be off by a few tenths of an eV. Its accuracy isn't established for Zn, where the error may be larger.", "Spin–orbit coupling changes r²SCAN's gap by under 0.02 eV.", "The quasiparticle equation is linearised, but for the off-diagonal terms' effect, which is the difference between its roots with and without them. The weights Z are from the runs without the basis correction.", "The DFT code gives the quasiparticle levels and their correction for the basis, and our own scripts extrapolate them in k-points and interpolate them onto a denser mesh of k-points."]}, "run_times": {"this_property": ["G₀W₀@r²SCAN quasiparticle energies with their ground state (12 atoms, 3×3×3 k-mesh, 450 bands, 100 eV screening cutoff): 31 s on 4 vCPUs (AMD EPYC).", "G₀W₀@r²SCAN quasiparticle energies with their ground state (12 atoms, 48 k-points, 450 bands, 100 eV screening cutoff): 28 s on 16 vCPUs (AMD EPYC).", "r²SCAN single point with band energies, 2 runs (12 atoms, 48 k-points): 10 s (bands at 2 k-points) and 13 s (bands at 19 k-points) on 4 vCPUs (AMD EPYC).", "G₀W₀@r²SCAN quasiparticle energies without the basis correction, with their ground state (12 atoms, 48 k-points, 450 bands, 100 eV screening cutoff): 88 s on 4 vCPUs (Intel Xeon).", "G₀W₀@r²SCAN quasiparticle energies with the basis correction, with their ground state (12 atoms, 48 k-points, 289 bands, 100 eV screening cutoff): 1.9 min on 4 vCPUs (Intel Xeon).", "G₀W₀@r²SCAN quasiparticle energies with the basis correction and off-diagonal terms, with their ground state (12 atoms, 48 k-points, 289 bands, 100 eV screening cutoff): 2.2 min on 4 vCPUs (Intel Xeon).", "r²SCAN+SOC single point with band energies (12 atoms, 48 k-points, with a search for the band edges over many further k-points): 14 s on 16 vCPUs (AMD EPYC).", "Together these used 37 vCPU-minutes."]}}